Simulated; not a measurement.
{"material": "amorphous Ta₆₃Zr₃₇", "nominal_atomic_percent": {"Ta": 63.0, "Zr": 37.0}, "how_its_cells_were_made": "The learned potential PET-MAD-S 1.6 cooled 6 melts of about 100 atoms (starting temperature 2500 to 2800 K) at 20 to 180 K/ps, with its pressure corrected to DFT's, to 45% of their starting temperature, and then to 300 K in a few ps. VASP, in r²SCAN at one k-point, without spin, then relaxed each glass's atoms and volume at 0 K. So fast a quench leaves more disorder than a real glass has, and the composition may really crystallise or unmix.", "cell": "Number 3 of 5. One cell's values scatter about the glass's.", "atoms_in_the_cell": {"Ta": 64, "Zr": 38}, "structure": {"method": "A learned potential's quench, relaxed in r²SCAN by VASP.", "cubic_cell_side_angstrom": 12.745, "positions_angstrom": {"Ta": [[9.42, 5.76, 5.59], [11.85, 5.09, 1.5], [3.35, 6.23, 10.71], [0.04, 12.51, 3.75], [6.03, 8.36, 1.21], [1.28, 8.94, 0.92], [11.72, 8.26, 5.56], [2.68, 12.07, 4.4], [7.16, 2.9, 1.43], [12.38, 11.09, 6.52], [1.94, 8.56, 11.06], [11.97, 5.51, 4.29], [5.64, 2.71, 6.36], [6.34, 9.0, 3.97], [4.96, 8.85, 11.03], [2.44, 1.53, 2.34], [8.85, 12.24, 9.48], [8.95, 8.68, 4.93], [1.86, 3.66, 10.6], [1.29, 5.84, 12.57], [1.99, 4.44, 2.72], [8.47, 2.92, 6.22], [2.0, 5.49, 8.12], [6.82, 6.96, 5.76], [10.23, 0.53, 5.26], [1.41, 10.77, 8.86], [1.19, 4.2, 5.67], [7.8, 1.63, 3.94], [11.72, 12.41, 9.18], [2.0, 11.55, 1.69], [5.22, 0.77, 4.36], [9.82, 4.35, 8.36], [4.37, 8.22, 6.03], [3.45, 11.53, 10.65], [12.35, 1.53, 11.26], [1.66, 7.13, 5.76], [6.92, 4.48, 4.44], [5.72, 7.47, 8.47], [10.13, 0.21, 2.59], [9.89, 2.22, 10.36], [0.74, 3.14, 0.51], [12.73, 8.63, 8.07], [3.88, 10.15, 0.28], [11.53, 4.39, 11.46], [10.12, 1.29, 7.75], [11.93, 5.93, 7.12], [4.97, 10.96, 5.42], [7.06, 9.67, 6.76], [12.54, 0.53, 1.05], [6.09, 12.09, 9.94], [2.84, 2.12, 4.96], [9.73, 10.73, 7.06], [0.61, 9.8, 3.76], [2.19, 9.95, 6.27], [1.64, 0.74, 9.44], [2.76, 8.05, 8.43], [7.91, 11.52, 4.5], [6.27, 5.43, 1.17], [7.27, 5.08, 7.67], [11.2, 3.36, 5.99], [7.91, 6.77, 3.01], [6.73, 10.92, 12.36], [7.62, 0.12, 1.56], [10.71, 10.61, 4.2]], "Zr": [[4.72, 3.37, 3.0], [9.3, 7.68, 7.73], [10.8, 9.74, 10.06], [11.62, 10.5, 1.4], [12.5, 3.17, 8.64], [0.59, 1.04, 6.52], [2.89, 2.84, 7.75], [9.58, 3.9, 3.26], [9.12, 5.56, 0.47], [0.03, 6.35, 9.89], [4.87, 0.53, 0.45], [8.59, 8.51, 12.39], [4.52, 1.74, 10.16], [3.62, 7.01, 0.77], [2.35, 0.99, 12.22], [5.39, 11.28, 2.49], [7.3, 2.29, 8.81], [3.74, 0.09, 7.31], [4.61, 10.2, 8.34], [10.17, 2.46, 0.6], [3.4, 9.2, 3.27], [9.98, 12.12, 12.18], [3.95, 3.81, 12.71], [1.05, 7.09, 2.87], [9.63, 6.6, 10.32], [8.55, 9.99, 2.1], [4.18, 5.19, 6.06], [7.16, 12.7, 6.99], [11.65, 7.69, 12.39], [7.38, 1.22, 11.71], [4.71, 6.46, 3.49], [7.56, 4.0, 11.2], [12.41, 2.59, 3.33], [6.52, 6.59, 11.13], [10.74, 7.72, 2.71], [7.65, 9.54, 9.65], [4.9, 4.61, 9.08], [0.5, 11.21, 11.63]]}}, "density": {"method": "The volume that VASP's r²SCAN gave after the learned potential's quench.", "known_error": "Against 31 measured amorphous metals it was 3% high on average, and its root-mean-square error in a change was 9%.", "g_per_cm3": 12.1}, "resistivity": {"method": "Calculated by the Kubo–Greenwood formula, in r²SCAN without spin, by our plane-wave PAW DFT code, at 500 eV on a shifted 3×3×3 mesh. The formula's delta function is broadened to a half-width of 0.1 eV at 1/e of its height. The conductivity is averaged over the axes. The structure is VASP's relaxed one, with no thermal motion, so the temperature enters only by the Fermi function. Spin–orbit coupling, localisation beyond the cell, and a real sample's impurities, voids and surfaces are left out.", "known_error": "It narrowly missed our bar on 93 measured amorphous metals with under 40% of Mn, Fe and Co. It was about 10% low on average, and the root-mean-square error of the logarithm was 26% (32% among films), against 53% for one constant. By a split made afterwards, the 71 that are based on transition metals give 21% against 28%, with 83% of clearly different pairs in the right order, where our bar is 85%. All ten that measure over 300 µΩ cm came out at 0.4 to 0.7 of that. Only one of the 93 held nitrogen, and none was a boride or phosphide of an early transition metal.", "at_300_k_microohm_cm": 137.0, "at_other_broadenings_microohm_cm": {"0.05 eV": 139.0, "0.2 eV": 134.0, "0.4 eV": 131.0}, "notes_on_the_results": {"cautions": ["Among the checked alloys that were calculated at 100 to 200 µΩ cm, one constant did as well as this method (22%), so a small difference from another such alloy may not be real."]}}, "density_of_states": {"method": "Our sums over the same levels, in r²SCAN without spin, by our plane-wave PAW DFT code, each broadened by exp(−x²/s²) with s = 0.15 eV, and counting both spins.", "known_error": "It wasn't checked against measurements. A measured Sommerfeld coefficient is larger than the bare one, by the electrons' coupling to vibrations and spins.", "at_the_fermi_level_per_ev_and_atom": 1.0}, "run_times": ["r²SCAN ground state and Kubo–Greenwood sums in our DFT code (102 atoms): 466 s on 16 vCPUs (AMD EPYC)."]}